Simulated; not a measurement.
{"formula": "La3Co3Zn", "space_group": "Cmcm", "property": "altermagnetism and spin splitting", "method": {"name": "r²SCAN", "program": "dft", "known_error": "Its classing of a given order agreed with a second analysis for all 137 antiferromagnets in our tests, so it is as sure as the calculated order and structure."}, "notes": ["These values belong to the calculated collinear order, which may well not be the real one, and another order would have others.", "The remaining notes are on the crystal's structure and ground state.", "r²SCAN puts the magnetic metals Cr, Fe and Co too low in energy beside many of their compounds, so one that has been made can seem unstable, most of all where that element is among its competing phases.", "r²SCAN can give a metal moments that are too large, or that the real one lacks, and can choose the wrong order."], "caution": "The crystal's structure or ground state is in some doubt; see the notes after the results.", "values": {"is_altermagnet": false, "largest_spin_moment_within_a_sphere_μB": 1.56, "best_other_order_less_best_altermagnet_meV_per_magnetic_atom": -132}, "structure": {"cell": {"a": 4.429, "b": 10.829, "c": 12.631}, "sites": [["La", "4c", 0, -0.0252, 0.25], ["La", "8f", 0, 0.2646, 0.1053], ["Co", "4c", 0, 0.6496, 0.25], ["Co", "8f", 0, 0.4388, 0.5822], ["Zn", "4a", 0, 0, 0]], "relaxed_in": "r²SCAN", "starting_structure": "a calculated one from the Alexandria database"}, "ground_state": {"method": "r²SCAN", "program": "dft", "energy_above_hull_meV_per_atom": 77, "magnetic_order": "antiferromagnetic"}, "notes_on_the_results": {"notes": ["In the calculated order, spins are parallel out to 5.07 Å, and opposed in all of the Co2–Co2 pairs at 5.09 Å and in all of the Co1–Co2 pairs at 5.41 Å. An element's sites are numbered as they come in the structure. The real crystal's pattern can be another.", "It isn't an altermagnet, since a translation takes one spin's atoms to the other's, which makes the two spins' bands the same at every k-point. Of the orders that were searched, the best altermagnet lies 132 meV per Co higher. That compares the best order of each sort on the structure and k-points of the search's rougher runs, and so leaves out what each gains by relaxing.", "The remaining notes are on the crystal's structure and ground state.", "The crystal's relaxation moved far from the starting structure."]}}